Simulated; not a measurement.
{"material": "amorphous Ta₆₄Si₂₃Hf₁₃ oxide", "nominal_atomic_percent": {"Hf": 3.92, "O": 69.88, "Si": 6.93, "Ta": 19.28}, "how_its_cells_were_made": "The learned potential PET-MAD-S 1.6 cooled 6 melts of about 102 atoms (starting temperature 4300 to 4400 K) at 94 to 97 K/ps, with its pressure corrected to DFT's, to 45% of their starting temperature, and then to 300 K in a few ps. VASP, in r²SCAN+rVV10 without spin, then relaxed each glass's atoms and volume at 0 K. Springs kept the hot anions from pairing. So fast a quench leaves more disorder than a real glass has, and the composition may really crystallise or unmix.", "cells": 6, "density": {"method": "The volume that VASP's r²SCAN+rVV10 gave after the learned potential's quench.", "known_error": "It was 4% from the measured density (root mean square) in 45 oxide glasses and dense films.", "g_per_cm3": 6.65}, "thermal_conductivity": {"method": "Calculated by the harmonic theory of Allen and Feldman, in r²SCAN+rVV10 without spin, by our plane-wave PAW DFT code. That relaxed each cell's atoms again at its volume, to 0.003 eV/Å, and found its force constants by perturbation theory, at 500 eV and Γ. They were interpolated to 4×4×4 wavevectors, with the long-ranged forces of the Born charges. A mode's diffusivity sums its couplings to the others by the heat flux, and we gave that sum's delta function a Gaussian's standard deviation of 1.1 to 1.2 meV, which is four spacings of the lower half of the modes. The modes have Bose–Einstein statistics, and the structure is frozen at every temperature. Anharmonicity, the long free paths of sound waves, any electrons' heat and a film's interfaces are left out.", "known_error": "It usually reads low, and it failed its check on films. For about 55 bulk oxide glasses at room temperature, it gave a median 0.8 of the measured value, and 0.65 to 1.1 for eight in ten. About a quarter of those were measured as diffusivities, which we multiplied by our own heat capacities. For 19 oxide and nitride films the median was 0.8 too, but that range was 0.5 to 1.6, and it predicted the changes between one laboratory's films no better than assuming none. In–Zn and In–Ga–Zn oxides read 0.45 to 0.75, and no oxide of Hf or Zr could be checked. Other temperatures are nearly unchecked, and the cold values can be much lower still, as Si₃N₄'s was at 100 K.", "numerical_tests": "In tests on three to fourteen oxide cells each, other k-points, a higher cutoff or HSE06 moved the value at 300 K by under 2%. Twice the atoms moved Al₂O₃'s by 2%, and SiO₂'s by −1 ± 8%. VASP's force constants, with our own sum, agreed within 3% in two cells.", "cautions": ["Some of these results are doubtful; see the notes after them."], "at_300_k_w_per_m_k": 0.614, "its_standard_error_over_the_cells": 0.03, "by_cell_at_300_k_w_per_m_k": {"1": 0.68, "2": 0.63, "3": 0.513, "4": 0.643, "5": 0.651, "6": 0.565}, "thermal_diffusivity_at_300_k_mm2_per_s": 0.288, "by_temperature_w_per_m_k": {"100 K": 0.324, "150 K": 0.431, "200 K": 0.509, "250 K": 0.568, "300 K": 0.614, "400 K": 0.677, "500 K": 0.716, "600 K": 0.741}, "notes_on_the_results": {"cautions": ["In cells 1, 2 and 5, some interpolated modes away from Γ are imaginary, and are left out."]}}, "minimum_thermal_conductivity": {"method": "Cahill and Pohl's formula, for comparison, with the speeds of sound from Voigt's averages of VASP's r²SCAN+rVV10 elastic constants. For those a learned potential proposed how the ions follow a strain.", "known_error": "For about 75 oxides and nitrides, the value at 300 K was a median 1.0 times the measured one, and 0.7 to 1.6 for eight in ten. Such cells' Young's moduli average about a fifth under the measured ones, so the speeds are probably a tenth low.", "longitudinal_and_transverse_speeds_km_per_s": [3.77, 2.21], "at_300_k_w_per_m_k": 0.74, "at_high_temperature_w_per_m_k": 0.79}, "thermodynamics": {"method": "Our harmonic sums over the same r²SCAN+rVV10 modes of our DFT code, at constant volume.", "known_error": "They weren't checked against measurements. They leave out anharmonicity, expansion, the glass transition and the configurational entropy.", "heat_capacity_j_per_g_k": {"100 K": 0.135, "150 K": 0.199, "200 K": 0.25, "250 K": 0.289, "300 K": 0.32, "400 K": 0.362, "500 K": 0.389, "600 K": 0.405}, "vibrational_entropy_at_300_k_j_per_k_and_mole_of_atoms": 19.1, "zero_point_energy_mev_per_atom": 78.2}, "vibrations": {"method": "Our sums over the same harmonic r²SCAN+rVV10 modes and Allen–Feldman diffusivities of our DFT code, with the cells pooled. A participation ratio is 1 where all atoms share a mode's energy equally.", "known_error": "They weren't checked against measurements. In four cells of various glasses, VASP's wavenumbers agreed within about 5 cm⁻¹ (root mean square). So small a cell describes the lowest band poorly, and overstates a localised mode's participation ratio.", "columns": ["per cent of the modes", "their mean diffusivity in mm²/s", "per cent of the conductivity at 300 K", "their mean participation ratio at Γ", "per cent of the infrared intensity at Γ, by the Born charges of every cell"], "by_wavenumber_per_cm": {"0 to 100": [10.3, 0.508, 25.5, 0.23, 0.6], "100 to 200": [16.2, 0.317, 24.2, 0.34, 3.1], "200 to 300": [15.1, 0.26, 17.1, 0.37, 9.0], "300 to 400": [13.6, 0.242, 13.0, 0.35, 11.2], "400 to 500": [11.4, 0.186, 7.3, 0.25, 10.8], "500 to 600": [7.7, 0.142, 3.1, 0.17, 10.9], "600 to 700": [7.3, 0.193, 3.3, 0.16, 17.4], "700 to 800": [5.0, 0.285, 2.6, 0.18, 13.3], "800 to 900": [4.5, 0.325, 2.1, 0.2, 10.5], "900 to 1000": [4.8, 0.239, 1.3, 0.15, 6.3], "1000 to 1100": [3.3, 0.179, 0.5, 0.09, 5.3], "1100 to 1200": [0.7, 0.081, 0.0, 0.04, 1.3], "1200 to 1300": [0.1, 0.053, 0.0, 0.02, 0.3]}}, "dielectric_response": {"method": "Perturbation theory in r²SCAN+rVV10 by our DFT code, on a shifted 2×2×2 mesh, with the ions' part from the harmonic modes at Γ. One soft mode can dominate that part in a cell, so these are medians over every cell.", "known_error": "These weren't themselves checked against measurements. In 356 oxide cells both constants were a median 2% above those of a method in VASP, whose static constant erred by about 25% against measured oxides. That one was 1.6 to 1.8 times too high for five of nine films with much La or Zr, and only 0.4 to 0.6 of the four highest measured constants, those of Nb₂O₅, SrTa₂O₆, LaLuO₃ and a bismuth borate.", "electronic_dielectric_constant": 3.78, "static_dielectric_constant": 15.2, "mean_born_charges_e": {"Hf": 5.28, "O": -2.26, "Si": 3.85, "Ta": 5.77}}, "run_times": ["r²SCAN+rVV10 relaxation, perturbation theory with a field and Allen–Feldman sums in our DFT code, 6 runs (96 to 103 atoms): 470 to 765 s each on 16 vCPUs (AMD EPYC)."]}